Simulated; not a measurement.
{"material": "HfO2 with Mn on 6.25% of the cation sites and compensating vacancies on 3.12% of the O sites, stress-free", "wanted": "its permittivity, stiffness and piezoelectric constants", "series": ["HfO2 with 2 X on cation sites and 2 anion vacancies, in a cell of 32 formula units, stress-free: the element X changes", "Fluorite oxides with 2 Mn on cation sites and 2 anion vacancies, in a cell of 32 formula units, stress-free: the host changes", "HfO2 with n Mn on cation sites and n anion vacancies, in a cell of 32 formula units, stress-free: the number n changes"], "method": "Plane-wave PAW DFT in our DFT code, at 0 K, in a neutral periodic cell of 32 formula units, Hf30Mn2O62, with a smooth cutoff centred at 570 eV (510 in HSE06). Structures were searched with the learned potential PET-MAD, and relaxed on the forces of r²SCAN+rVV10. The cations are in one fixed quasi-random arrangement. Vacancies and guest anions are on the lowest sites that a search of each stress-free phase found. The search for the tetragonal phase leans against forms in which Hf and Zr lose their eighth bond, so such a form can lie lower. The cell's edges are relaxed and its angles held, but for the monoclinic one. The moments of Mn start high and parallel, and there is no Hubbard U. Values in r²SCAN, PBEsol, LDA and HSE06 are each relaxed again in that functional, on its own lattice. Gaps are between the last filled and the first empty level on four k-points that include Γ, after a search for lower electronic states. Optical permittivities and Born charges are by perturbation theory, on k-points that our DFT code refines. The ions' harmonic response, the stiffness and the Berry phases are by finite differences on the k-point (¼, ¼, ¼), and in HSE06 on those four points.", "definitions": "Permittivities are relative and at fixed strain, stiffnesses are at fixed field, and piezoelectric constants are the proper ones. All are those of one domain, with no part from moving walls, hopping defects or a change of phase. Axes 1, 2 and 3 are x, y and z, which lie along or near each cell's a, b and c. In the polar phase a is the long axis, and c points along the polarisation as counted from the fluorite structure. The tetragonal phase has a cell like the fluorite's, and its fourfold axis is that of its largest shift, which is usually a. d33f is along c, with the plane across it clamped. A mean is a third of the trace. The effective polar frequency is that at which one vibration with all the Born charges' strength would give the ions' part of the permittivity. The shifts are means along axis 3, for a field or a strain along it, and linearity is tested only there. Coordinations are Hoppe's effective ones.", "known_errors": ["Mean errors of r²SCAN+rVV10 against measurements at room temperature, with marks that were set beforehand: monoclinic and polar fluorites' static permittivity, 17% on 4 values (mark 25%); bulk yttria-stabilised zirconia's static permittivity, 21% on 4 values (mark 20%) and 44% on 1 change with doping, which misses; doped tetragonal and cubic films' static permittivity, 41% on 6 values (mark 25%), which misses; yttria-stabilised zirconia's optical permittivity, 9% on 1 value (mark 10%).", "For HfO2 and its alloys alone, the sizes were off by these amounts: static permittivity −31 to +145% (8 values).", "For ZrO2 and its alloys alone, the sizes were off by these amounts: static permittivity −11 to +27% (6 values); optical permittivity +9% (1 value).", "Laboratories differ by up to about half on these permittivities. Stiffnesses, piezoelectric constants, strained films and uncompensated vacancies weren't checked against measurements.", "Against denser k-meshes, in one or two doped cells, the semilocal permittivities, stiffnesses and e33 moved by 0.2% at most, and the shears' e by under 2%, but the one k-point splits tetragonal HfO2's two equal principal values by up to 6%.", "In 16 polar cells VASP, along our DFT code's patterns of shifts, differed on average by 2.9% in the ions' part of ε33, 3.7% in e33 and 0.6% in C33.", "In 3 doped hafnias, the standard deviation between two or three quasi-random arrangements was 0 to 2% in the monoclinic phase's mean static permittivity, 1 to 5% in the polar one's, 18 to 39% in the tetragonal one's and 7 to 43% in e33.", "In 5 doped zirconias, the standard deviation between two or three quasi-random arrangements was 0 to 1% in the monoclinic phase's mean static permittivity, 1 to 10% in the polar one's, 2 to 7% in the tetragonal one's and 3 to 32% in e33."], "doubts": ["Some of these results are doubtful; see the notes after them."], "phases": {"polar orthorhombic (Pca2₁)": {"mean_static_permittivity": {"r²SCAN+rVV10": 20.6, "r²SCAN": 21.2, "PBEsol": 22.1, "LDA": 21.0, "HSE06": 20.5}, "static_permittivity_11_22_33": {"r²SCAN+rVV10": [18.5, 21.4, 22.0], "r²SCAN": [18.9, 22.2, 22.6], "PBEsol": [19.7, 23.3, 23.3], "LDA": [18.8, 22.2, 22.1], "HSE06": [18.2, 21.3, 22.0]}, "mean_optical_permittivity": {"r²SCAN+rVV10": 4.7, "r²SCAN": 4.67, "PBEsol": 5.15, "LDA": 5.21, "HSE06": 4.35}, "e33_C_per_m2": {"r²SCAN+rVV10": -1.16, "r²SCAN": -1.05, "PBEsol": -1.15, "LDA": -1.28, "HSE06": -1.05}, "e31_C_per_m2": {"r²SCAN+rVV10": -1.32, "r²SCAN": -1.59, "PBEsol": -1.38, "LDA": -1.12, "HSE06": -1.61}, "e32_C_per_m2": {"r²SCAN+rVV10": -1.38, "r²SCAN": -1.38, "PBEsol": -1.36, "LDA": -1.33, "HSE06": -1.35}, "e15_C_per_m2": {"r²SCAN+rVV10": -0.19, "r²SCAN": -0.25, "PBEsol": -0.2, "LDA": -0.13, "HSE06": -0.27}, "e24_C_per_m2": {"r²SCAN+rVV10": 0.53, "r²SCAN": 0.51, "PBEsol": 0.56, "LDA": 0.6, "HSE06": 0.43}, "d33_pm_per_V": {"r²SCAN+rVV10": -1.6, "r²SCAN": -1.1, "PBEsol": -1.6, "LDA": -2.1, "HSE06": -1.1}, "d31_pm_per_V": {"r²SCAN+rVV10": -2.2, "r²SCAN": -3.4, "PBEsol": -2.6, "LDA": -1.3, "HSE06": -3.6}, "d32_pm_per_V": {"r²SCAN+rVV10": -2.2, "r²SCAN": -2.1, "PBEsol": -2.3, "LDA": -2.2, "HSE06": -1.9}, "d15_pm_per_V": {"r²SCAN+rVV10": -2.3, "r²SCAN": -3.3, "PBEsol": -2.6, "LDA": -1.6, "HSE06": -3.6}, "d24_pm_per_V": {"r²SCAN+rVV10": 6.3, "r²SCAN": 6.1, "PBEsol": 7.2, "LDA": 7.4, "HSE06": 5.0}, "d33f_pm_per_V": {"r²SCAN+rVV10": -2.98, "r²SCAN": -2.71, "PBEsol": -3.11, "LDA": -3.34, "HSE06": -2.67}, "C11_C22_C33_GPa": {"r²SCAN+rVV10": [373, 380, 388], "r²SCAN": [352, 379, 388], "PBEsol": [351, 361, 368], "LDA": [385, 379, 384], "HSE06": [344, 384, 392]}, "C23_C13_C12_GPa": {"r²SCAN+rVV10": [129, 116, 144], "r²SCAN": [127, 107, 134], "PBEsol": [124, 111, 137], "LDA": [133, 127, 155], "HSE06": [127, 102, 130]}, "C44_C55_C66_GPa": {"r²SCAN+rVV10": [85, 83, 118], "r²SCAN": [83, 77, 114], "PBEsol": [78, 76, 111], "LDA": [82, 83, 119], "HSE06": [85, 76, 113]}, "Hill_bulk_and_shear_moduli_GPa": {"r²SCAN+rVV10": [213, 105], "r²SCAN": [206, 103], "PBEsol": [203, 98], "LDA": [220, 104], "HSE06": [204, 103]}, "gap_eV": {"r²SCAN+rVV10": 2.08, "r²SCAN": 2.18, "PBEsol": 1.4, "LDA": 1.05, "HSE06": 3.77}, "lattice_constants_A": {"r²SCAN+rVV10": [5.223, 5.011, 5.071], "r²SCAN": [5.239, 5.024, 5.086], "PBEsol": [5.22, 5.01, 5.068], "LDA": [5.172, 4.969, 5.023], "HSE06": [5.239, 5.03, 5.089]}, "what_explains_them_in_r²SCAN+rVV10": {"volume_per_cation_site_A3": 33.18, "density_g_per_cm3": 10.099, "by_element": {"Mn": {"coordination": 5.5, "bond_A": 2.164, "bader_charge_e": 1.5, "mean_born_charge_e": 2.44, "shift_against_O_pm_per_MV_per_cm": 1.05, "shift_against_O_pm_per_percent_of_strain": -2.01}, "Hf": {"coordination": 6.6, "bond_A": 2.124, "bader_charge_e": 2.72, "mean_born_charge_e": 5.16, "shift_against_O_pm_per_MV_per_cm": 0.71, "shift_against_O_pm_per_percent_of_strain": -0.86}, "O": {"coordination": 3.4, "bond_A": 2.125, "bader_charge_e": -1.37, "mean_born_charge_e": -2.57}}, "largest_shear_stress_that_the_held_shape_leaves_GPa": 0.2, "anions'_mean_polar_shift_A": 0.267, "moment_muB": 10.0, "vacancies'_and_guest_anions'_sites": [{"what": "anion vacancy", "bonded_sites": ["Hf", "Hf", "Mn"], "nearest_dopant_A": 2.0, "nearest_vacancy_A": 6.9}, {"what": "anion vacancy", "bonded_sites": ["Hf", "Hf", "Mn"], "nearest_dopant_A": 2.0, "nearest_vacancy_A": 6.9}], "effective_polar_frequency_per_cm": 307, "ions'_part_of_the_permittivity_33": {"linear": 17.3, "between fields of ±1 MV/cm": 17.3}, "with_the_ions_clamped": {"e33_C_per_m2": 0.56, "C33_GPa": 434}, "ions'_part_of_e33_C_per_m2": {"linear": -1.71, "between strains of ±0.5%": -1.72}}}, "tetragonal (P4₂/nmc)": {"mean_static_permittivity": {"r²SCAN+rVV10": 27.5, "r²SCAN": 29.1, "PBEsol": 29.5, "LDA": 27.3, "HSE06": 27.6}, "static_permittivity's_principal_values": {"r²SCAN+rVV10": [22.7, 26.7, 33.1], "r²SCAN": [23.1, 28.0, 36.3], "PBEsol": [24.4, 28.5, 35.5], "LDA": [23.9, 26.9, 31.0], "HSE06": [22.2, 26.4, 34.1]}, "mean_optical_permittivity": {"r²SCAN+rVV10": 4.71, "r²SCAN": 4.68, "PBEsol": 5.14, "LDA": 5.19, "HSE06": 4.37}, "Hill_bulk_and_shear_moduli_GPa": {"r²SCAN+rVV10": [209, 77]}, "gap_eV": {"r²SCAN+rVV10": 2.99, "r²SCAN": 3.08, "PBEsol": 1.99, "LDA": 1.62, "HSE06": 4.76}, "lattice_constants_A": {"r²SCAN+rVV10": [5.121, 5.068, 5.083], "r²SCAN": [5.141, 5.081, 5.095], "PBEsol": [5.119, 5.066, 5.08], "LDA": [5.067, 5.022, 5.036], "HSE06": [5.138, 5.082, 5.095]}, "share_of_Hf_and_Zr_with_eight_bonds_of_those_that_vacancies_allow": {"r²SCAN+rVV10": 0.36, "r²SCAN": 0.36, "PBEsol": 0.36, "LDA": 0.49, "HSE06": 0.36}, "what_explains_them_in_r²SCAN+rVV10": {"volume_per_cation_site_A3": 32.98, "density_g_per_cm3": 10.158, "by_element": {"Mn": {"coordination": 5.5, "bond_A": 2.168, "bader_charge_e": 1.52, "mean_born_charge_e": 2.49, "shift_against_O_pm_per_MV_per_cm": 1.18}, "Hf": {"coordination": 6.7, "bond_A": 2.131, "bader_charge_e": 2.73, "mean_born_charge_e": 5.2, "shift_against_O_pm_per_MV_per_cm": 1.08}, "O": {"coordination": 3.4, "bond_A": 2.135, "bader_charge_e": -1.37, "mean_born_charge_e": -2.6}}, "largest_shear_stress_that_the_held_shape_leaves_GPa": 0.8, "anions'_mean_tetragonal_shift_along_a_b_c_A": [0.21, 0.08, 0.01], "moment_muB": 10.0, "vacancies'_and_guest_anions'_sites": [{"what": "anion vacancy", "bonded_sites": ["Hf", "Hf", "Hf", "Mn"], "nearest_dopant_A": 2.1, "nearest_vacancy_A": 3.2}, {"what": "anion vacancy", "bonded_sites": ["Hf", "Hf", "Hf", "Mn"], "nearest_dopant_A": 2.1, "nearest_vacancy_A": 3.2}], "effective_polar_frequency_per_cm": 258, "ions'_part_of_the_permittivity_33": {"linear": 26.4, "between fields of ±1 MV/cm": 26.5}}}, "monoclinic (P2₁/c)": {"mean_static_permittivity": {"r²SCAN+rVV10": 16.8, "r²SCAN": 17.2, "PBEsol": 17.9, "LDA": 17.1, "HSE06": 16.6}, "static_permittivity's_principal_values": {"r²SCAN+rVV10": [14.5, 17.6, 18.4], "r²SCAN": [14.9, 17.9, 18.9], "PBEsol": [15.5, 18.6, 19.6], "LDA": [14.7, 17.8, 18.8], "HSE06": [14.5, 17.2, 18.1]}, "mean_optical_permittivity": {"r²SCAN+rVV10": 4.54, "r²SCAN": 4.51, "PBEsol": 4.96, "LDA": 5.03, "HSE06": 4.2}, "Hill_bulk_and_shear_moduli_GPa": {"r²SCAN+rVV10": [210, 97]}, "gap_eV": {"r²SCAN+rVV10": 1.8, "r²SCAN": 1.91, "PBEsol": 1.11, "LDA": 0.77, "HSE06": 3.54}, "lattice_constants_A": {"r²SCAN+rVV10": [5.281, 5.106, 5.151], "r²SCAN": [5.302, 5.123, 5.158], "PBEsol": [5.28, 5.106, 5.151], "LDA": [5.23, 5.059, 5.112], "HSE06": [5.304, 5.135, 5.156]}, "what_explains_them_in_r²SCAN+rVV10": {"angles_deg": [90.0, 90.0, 99.1], "volume_per_cation_site_A3": 34.28, "density_g_per_cm3": 9.773, "by_element": {"Mn": {"coordination": 5.7, "bond_A": 2.155, "bader_charge_e": 1.52, "mean_born_charge_e": 2.4, "shift_against_O_pm_per_MV_per_cm": 0.64}, "Hf": {"coordination": 6.6, "bond_A": 2.119, "bader_charge_e": 2.72, "mean_born_charge_e": 5.09, "shift_against_O_pm_per_MV_per_cm": 0.5}, "O": {"coordination": 3.4, "bond_A": 2.122, "bader_charge_e": -1.36, "mean_born_charge_e": -2.54}}, "largest_shear_stress_that_the_held_shape_leaves_GPa": 0.2, "moment_muB": 10.0, "vacancies'_and_guest_anions'_sites": [{"what": "anion vacancy", "bonded_sites": ["Hf", "Hf", "Mn"], "nearest_dopant_A": 2.0, "nearest_vacancy_A": 6.2}, {"what": "anion vacancy", "bonded_sites": ["Hf", "Hf", "Mn"], "nearest_dopant_A": 2.0, "nearest_vacancy_A": 6.2}], "effective_polar_frequency_per_cm": 343, "ions'_part_of_the_permittivity_33": {"linear": 12.9, "between fields of ±1 MV/cm": 12.9}}}}, "changes": {"from": "HfO2, stress-free", "the polar phase's mean static permittivity": {"r²SCAN+rVV10": -0.3, "r²SCAN": -0.4, "PBEsol": -0.2, "LDA": -0.1, "HSE06": -0.3, "methods_agree_on_the_sign": "too close to tell"}, "the polar phase's e33, in C/m²": {"r²SCAN+rVV10": 0.24, "r²SCAN": 0.22, "PBEsol": 0.19, "LDA": 0.19, "HSE06": 0.25, "methods_agree_on_the_sign": "yes"}, "the polar phase's d33 with its plane clamped, in pm/V": {"r²SCAN+rVV10": 0.44, "r²SCAN": 0.39, "PBEsol": 0.31, "LDA": 0.3, "HSE06": 0.44, "methods_agree_on_the_sign": "yes"}, "the tetragonal phase's mean static permittivity": {"r²SCAN+rVV10": -52.1, "r²SCAN": -93.0, "PBEsol": -55.9, "LDA": -28.9, "HSE06": -53.7, "methods_agree_on_the_sign": "yes"}, "the monoclinic phase's mean static permittivity": {"r²SCAN+rVV10": -0.5, "r²SCAN": -0.4, "PBEsol": -0.3, "LDA": -0.4, "HSE06": -0.4, "methods_agree_on_the_sign": "yes"}}, "r²SCAN+rVV10_structure_of_the_polar_phase": {"cell_A": [[10.445, 0.0, 0.0], [0.0, 10.022, 0.0], [0.0, 0.0, 10.142]], "fractional_positions": {"Mn": "0.9744 0.9840 0.9849; 0.7730 0.4807 0.7407", "Hf": "0.9822 0.9904 0.5050; 0.0126 0.7554 0.7538; 0.0175 0.7591 0.2501; 0.9801 0.4869 0.9942; 0.9801 0.4937 0.5046; 0.0150 0.2571 0.7495; 0.0107 0.2668 0.2662; 0.7668 0.9868 0.7474; 0.7728 0.9948 0.2508; 0.7405 0.7652 0.0170; 0.7338 0.7591 0.4981; 0.7673 0.4932 0.2514; 0.7376 0.2560 0.0015; 0.7330 0.2591 0.5032; 0.4837 0.9891 0.9967; 0.4821 0.9943 0.4980; 0.4992 0.7644 0.7387; 0.5152 0.7605 0.2508; 0.4930 0.4919 0.0013; 0.4861 0.4886 0.5024; 0.5219 0.2600 0.7509; 0.5191 0.2579 0.2507; 0.2572 0.9914 0.7538; 0.2637 0.9897 0.2507; 0.2300 0.7585 0.0015; 0.2298 0.7584 0.4997; 0.2677 0.4927 0.7486; 0.2679 0.4911 0.2468; 0.2516 0.2645 0.9915; 0.2346 0.2587 0.4992", "O": "0.8558 0.8424 0.8711; 0.8802 0.8486 0.6246; 0.8686 0.8569 0.3766; 0.8779 0.8468 0.1315; 0.9259 0.5870 0.8221; 0.8156 0.5896 0.5574; 0.9354 0.5882 0.3181; 0.8135 0.5857 0.0665; 0.8804 0.3344 0.8825; 0.8842 0.3481 0.6227; 0.8663 0.3559 0.3781; 0.8872 0.3563 0.1305; 0.9345 0.0799 0.7942; 0.8100 0.0831 0.5634; 0.9365 0.0915 0.3237; 0.8327 0.0956 0.0761; 0.6128 0.8639 0.8749; 0.6270 0.8943 0.6259; 0.6157 0.8959 0.3750; 0.6335 0.9021 0.1256; 0.5690 0.6589 0.5751; 0.6837 0.6637 0.3155; 0.5708 0.6609 0.0701; 0.6207 0.3905 0.8789; 0.6301 0.3919 0.6251; 0.6181 0.3962 0.3757; 0.6372 0.3923 0.1273; 0.6795 0.1477 0.8281; 0.5659 0.1590 0.5715; 0.6844 0.1615 0.3198; 0.5657 0.1568 0.0712; 0.3603 0.8565 0.8728; 0.3752 0.8596 0.6223; 0.3663 0.8538 0.3744; 0.3855 0.8557 0.1222; 0.4480 0.5914 0.8206; 0.3215 0.5944 0.5741; 0.4335 0.5890 0.3186; 0.3169 0.5853 0.0673; 0.3742 0.3592 0.8717; 0.3832 0.3541 0.6247; 0.3669 0.3560 0.3734; 0.3896 0.3557 0.1231; 0.4294 0.0908 0.8220; 0.3137 0.0911 0.5722; 0.4318 0.0911 0.3210; 0.3082 0.0892 0.0691; 0.1136 0.8886 0.8770; 0.1292 0.8947 0.6270; 0.1163 0.8947 0.3784; 0.1367 0.8880 0.1307; 0.1846 0.6587 0.8194; 0.0679 0.6588 0.5733; 0.1853 0.6579 0.3219; 0.0697 0.6487 0.0747; 0.1253 0.3982 0.8759; 0.1354 0.3946 0.6266; 0.1169 0.3992 0.3763; 0.1331 0.3593 0.1231; 0.1768 0.1574 0.8330; 0.0673 0.1621 0.5647; 0.1803 0.1602 0.3152"}}, "notes_on_the_results": {"doubts": ["In every method the tetragonal cell has distorted with the cell's own period, and only 36 to 49% of the Hf and Zr that could have eight bonds keep them. That can halve its permittivity."]}, "run_times": ["one phase's search with PET-MAD, and its r²SCAN+rVV10 relaxations in our DFT code, 6 runs (94 atoms): 1,456 to 5,244 s each on 8 vCPUs (AMD EPYC).", "r²SCAN+rVV10 relaxations and responses to fields and strains, for 3 phases, in our DFT code (94 atoms): 455 s on one H200.", "the phases relaxed again in r²SCAN, in our DFT code, with steps from PET-MAD (94 atoms): 720 s on 8 vCPUs (AMD EPYC).", "r²SCAN relaxations and responses to fields and strains, for 3 phases, in our DFT code (94 atoms): 306 s on one H200.", "the phases relaxed again in PBEsol, in our DFT code, with steps from PET-MAD (94 atoms): 320 s on 8 vCPUs (AMD EPYC).", "PBEsol relaxations and responses to fields and strains, for 3 phases, in our DFT code (94 atoms): 201 s on one H200.", "the phases relaxed again in LDA, in our DFT code, with steps from PET-MAD (94 atoms): 329 s on 8 vCPUs (AMD EPYC).", "LDA relaxations and responses to fields and strains, for 3 phases, in our DFT code (94 atoms): 169 s on one H200.", "HSE06 relaxations and responses to fields and strains, for 3 phases, in our DFT code (94 atoms): 1,059 s on one H200."]}